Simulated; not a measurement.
{"series": "W on Ge's site in different crystals, at a charge of 0, as a scatterer of heat", "what_changes": "the host, in order of its own conductivity", "about": "These values are gathered from the members' own records, and the series may have further members that aren't given here. A pair of members is compared in the methods that have both. The methods disagree on it if two put it in opposite orders, each by more than any stated margin, and it's otherwise too close to tell if one is within that margin. Signs are counted likewise. A percentage is null where the mean size is within the margin. Agreement between methods doesn't show that they're right.", "quantities": [{"quantity": "the thermal resistivity that 1e20 defects per cm³ add at 300 K, in m K/kW", "methods_and_checks": ["Each value is from VASP's force constants in that method, our T-matrix for one defect, and phono3py's Boltzmann equation, with our own sum over the three lowest branches. HSE06 and PBEsol take part of their force constants from r²SCAN, so the three aren't independent. Scattering by free carriers is left out, and for dopants that give them the measured added resistivity is typically four times r²SCAN's. For other impurities r²SCAN's is typically off by a factor of 1.6, either way. Both missed our pass mark of 1.5. Defects nearly always lower the conductivity, so the tally of signs says little here."], "members": [{"member": "Ge", "r²SCAN": 11.9, "HSE06": 11.7, "PBEsol": 15.2}, {"member": "ordered SiGe", "r²SCAN": 15.3, "HSE06": 14.7, "PBEsol": 16.8}], "agreement": {"all methods": {"on_each_member's_sign": {"agree": 2, "disagree": 0}, "on_each_pair's_order": {"agree": 1, "disagree": 0}}, "HSE06 against r²SCAN": {"on_each_member's_sign": {"agree": 2, "disagree": 0}, "on_each_pair's_order": {"agree": 1, "disagree": 0}, "mean_difference": -0.4, "mean_absolute_difference_as_percent_of_the_mean_size": 2.9, "mean_absolute_difference_in_changes_between_members_as_percent_of_their_mean_size": 11.8}, "PBEsol against r²SCAN": {"on_each_member's_sign": {"agree": 2, "disagree": 0}, "on_each_pair's_order": {"agree": 1, "disagree": 0}, "mean_difference": 2.4, "mean_absolute_difference_as_percent_of_the_mean_size": 17.6, "mean_absolute_difference_in_changes_between_members_as_percent_of_their_mean_size": 52.9}}}, {"quantity": "the fall in the conductivity, as a mean over directions, at 300 K with 1e20 defects per cm³, in per cent", "methods_and_checks": ["Each value is from VASP's force constants in that method, our T-matrix for one defect, and phono3py's Boltzmann equation, with our own sum over the three lowest branches. HSE06 and PBEsol take part of their force constants from r²SCAN, so the three aren't independent. Scattering by free carriers is left out, and for dopants that give them the measured added resistivity is typically four times r²SCAN's. For other impurities r²SCAN's is typically off by a factor of 1.6, either way. Both missed our pass mark of 1.5. Defects nearly always lower the conductivity, so the tally of signs says little here."], "members": [{"member": "Ge", "r²SCAN": 40.9, "HSE06": 42.8, "PBEsol": 42.4}, {"member": "ordered SiGe", "r²SCAN": 66.2, "HSE06": 66.2, "PBEsol": 64.4}], "agreement": {"margin": 1.0, "all methods": {"on_each_member's_sign": {"agree": 2, "disagree": 0}, "on_each_pair's_order": {"agree": 1, "disagree": 0}}, "HSE06 against r²SCAN": {"on_each_member's_sign": {"agree": 2, "disagree": 0}, "on_each_pair's_order": {"agree": 1, "disagree": 0}, "mean_difference": 0.95, "mean_absolute_difference_as_percent_of_the_mean_size": 1.8, "mean_absolute_difference_in_changes_between_members_as_percent_of_their_mean_size": 7.5}, "PBEsol against r²SCAN": {"on_each_member's_sign": {"agree": 2, "disagree": 0}, "on_each_pair's_order": {"agree": 1, "disagree": 0}, "mean_difference": -0.15, "mean_absolute_difference_as_percent_of_the_mean_size": 3.1, "mean_absolute_difference_in_changes_between_members_as_percent_of_their_mean_size": 13.0}}}, {"quantity": "the guest's mean stiffness against being moved alone, as a change in per cent from that of the atom that it replaces", "methods_and_checks": ["Each value is from VASP's force constants in that method, our T-matrix for one defect, and phono3py's Boltzmann equation, with our own sum over the three lowest branches. HSE06 and PBEsol take part of their force constants from r²SCAN, so the three aren't independent. Scattering by free carriers is left out, and for dopants that give them the measured added resistivity is typically four times r²SCAN's. For other impurities r²SCAN's is typically off by a factor of 1.6, either way. Both missed our pass mark of 1.5."], "members": [{"member": "Ge", "r²SCAN": 36.0, "HSE06": 29.0, "PBEsol": 44.0}, {"member": "ordered SiGe", "r²SCAN": 30.0, "HSE06": 25.0, "PBEsol": 37.0}], "agreement": {"margin": 2.0, "all methods": {"on_each_member's_sign": {"agree": 2, "disagree": 0}, "on_each_pair's_order": {"agree": 1, "disagree": 0}}, "HSE06 against r²SCAN": {"on_each_member's_sign": {"agree": 2, "disagree": 0}, "on_each_pair's_order": {"agree": 1, "disagree": 0}, "mean_difference": -6.0, "mean_absolute_difference_as_percent_of_the_mean_size": 18.2, "mean_absolute_difference_in_changes_between_members_as_percent_of_their_mean_size": 33.3}, "PBEsol against r²SCAN": {"on_each_member's_sign": {"agree": 2, "disagree": 0}, "on_each_pair's_order": {"agree": 1, "disagree": 0}, "mean_difference": 7.5, "mean_absolute_difference_as_percent_of_the_mean_size": 22.7, "mean_absolute_difference_in_changes_between_members_as_percent_of_their_mean_size": 16.7}}}]}